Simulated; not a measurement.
{"formula": "Au3GaSn2", "space_group": "I4/mmm", "property": "electric field gradients and quadrupole couplings", "method": {"name": "r²SCAN", "program": "dft", "known_error": "These runs use's own PAW data, which differ from the ground state's."}, "notes": ["The gradients are for atoms at rest. Vzz is the tensor's principal value of largest size. A coupling is the size of eQVzz/h, for the isotope's tabulated quadrupole moment Q (Stone, IAEA, INDC(NDS)-0833, 2021). A site's number counts its element's sites in the structure's order.", "Spin–orbit coupling is left out, which can move the gradients at and beside Au and Sn. In our tests it moved some heavy elements' by next to nothing, and Bi's in Bi₂Se₃ by over half."], "caution": "Some of these results are doubtful; see the notes after them.", "values": {"sites": {"Au1": {"Vzz_1e21_V_per_m2": -6.86, "asymmetry": 0.0, "Vzz_axis": "along c (towards a neighbouring Sn)", "isotope": "197Au", "quadrupole_coupling_size_MHz": 90.7, "highest_NQR_line_MHz": 45.3}, "Au2": {"Vzz_1e21_V_per_m2": -2.5, "asymmetry": 0.0, "Vzz_axis": "along c (along its bonds to Ga and Sn)", "isotope": "197Au", "quadrupole_coupling_size_MHz": 33.0, "highest_NQR_line_MHz": 16.5}, "Ga": {"Vzz_1e21_V_per_m2": -6.79, "asymmetry": 0.0, "isotope": "69Ga", "quadrupole_coupling_size_MHz": 28.1, "highest_NQR_line_MHz": 14.0}, "Sn": {"Vzz_1e21_V_per_m2": -0.62, "asymmetry": 0.0}}}, "structure": {"cell": {"a": 3.986, "c": 16.531}, "sites": [["Au", "2a", 0, 0, 0], ["Au", "4e", 0, 0, 0.3421], ["Ga", "2b", 0, 0, 0.5], ["Sn", "4e", 0, 0, 0.1689]], "relaxed_in": "r²SCAN", "starting_structure": "a calculated one from the Alexandria database"}, "ground_state": {"method": "r²SCAN", "program": "dft", "energy_above_hull_meV_per_atom": 85, "magnetic_order": "none"}, "notes_on_the_results": {"notes": ["By Löwdin's projections in the DFT code, Au1's d orbitals hold 9.63 electrons, and dxy + dx²−y² − (dxz + dyz)/2 − dz² is +0.03, with z along the axis of Vzz; Au2's d orbitals hold 9.60 electrons, and dxy + dx²−y² − (dxz + dyz)/2 − dz² is +0.01, with z along the axis of Vzz. These counts move charge from anions to cations, so they compare only between sites with like neighbours, and to about 0.03 electron. A positive imbalance makes Vzz more positive, but uneven p orbitals, which aren't counted, often outweigh it.", "The gradient at Au1 and Au2 is less sure than the known error says. Those of linear gold(I) were 11 to 38% too small, and those of square-planar gold(III) up to 1.9 mm/s off, most of all where the measured one is near zero.", "At Ga and Sn, a coarser mesh of k-points may change the gradient by up to a quarter, or by 0.04 × 10²¹ V/m² where it is small."]}, "run_times": {"this_property": ["r²SCAN single point with electric field gradients (6 atoms, 3,087 k-points): 22 s on 4 vCPUs (Intel Xeon).", "r²SCAN single point with electric field gradients on a coarser k-mesh as a check (6 atoms, 1,600 k-points): 44 s on 4 vCPUs (Intel Xeon).", "r²SCAN single point (6 atoms, 675 k-points): 14 s on 4 vCPUs (AMD EPYC).", "Together these used 5.3 vCPU-minutes."]}}